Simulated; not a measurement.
{"formula": "Mg2Ir", "space_group": "I4/mmm", "property": "Mössbauer parameters", "of": {"nucleus": "193Ir"}, "method": {"name": "r²SCAN", "program": "dft", "known_error": "These runs use's own PAW data, which differ from the ground state's."}, "notes": ["Spin–orbit coupling is left out, which can move the gradients at and beside Ir. In our tests it moved some heavy elements' by next to nothing, and Bi's in Bi₂Se₃ by over half."], "structure": {"cell": {"a": 3.216, "c": 9.579}, "sites": [["Mg", "4e", 0, 0, 0.3529], ["Ir", "2a", 0, 0, 0]], "relaxed_in": "r²SCAN", "starting_structure": "a calculated one, made by putting other elements into a structure from the Materials Project or the Crystallography Open Database and relaxing it with the learned potential PET-OMat"}, "values": {"sites": {"Ir": {"isomer_shift_mm_per_s": -0.25, "quadrupole_splitting_mm_per_s": 1.28, "Vzz_1e21_V_per_m2": 8.3, "asymmetry": 0, "Vzz_axis": "along c"}}}, "ground_state": {"method": "r²SCAN", "program": "dft", "energy_above_hull_meV_per_atom": 16, "magnetic_order": "none"}, "notes_on_the_results": {"notes": ["The parameters are for atoms at rest. Velocities are for the γ ray of 73 keV. The splitting has the sign of eQVzz, for the ground level's tabulated quadrupole moment Q of +751 mb (Stone, IAEA, INDC(NDS)-0833, 2021).", "By Löwdin's projections in the DFT code, Ir's d orbitals hold 8.70 electrons, and dxy + dx²−y² − (dxz + dyz)/2 − dz² is −0.14, with z along the axis of Vzz. These counts move charge from anions to cations, so they compare only between sites with like neighbours, and to about 0.03 electron. A positive imbalance makes Vzz more positive, but uneven p orbitals, which aren't counted, often outweigh it.", "The isomer shift is against Ir metal, from the density at the nucleus by a straight line that is fitted to the measured shifts of 7 sites. So few sites make the known error itself unsure, and five of them are complex ions, which we calculated in salts of our own choice."]}, "run_times": {"this_property": ["r²SCAN single point with electric field gradients (3 atoms, 21,600 k-points): 74 s on 4 vCPUs (Intel Xeon).", "r²SCAN single point with electric field gradients on a coarser k-mesh as a check (3 atoms, 7,776 k-points): 15 s on 4 vCPUs (Intel Xeon).", "r²SCAN single point (3 atoms, 4,608 k-points): 11 s on 4 vCPUs (AMD EPYC).", "Together these used 6.7 vCPU-minutes."]}}